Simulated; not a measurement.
{"formula": "MgPuF5", "space_group": "C2/c", "property": "magnetic ground state among collinear orders", "method": {"name": "r²SCAN+U (U = 1 eV on Pu)", "program": "dft", "known_error": "Our tests don't give its error for the magnetic order of a compound of Np or Pu, and it can choose the wrong order, or give one to a crystal that really has none."}, "notes": ["The moments are spins alone, and a site's is that within a sphere whose radius is about 0.4 of its atom's shortest bond.", "The values with spin–orbit coupling rest on a further run, with no atom moved and the spins started along c. All the others leave it out. A small change in an actinide's spin doesn't show that the coupling matters little.", "The moments on plutonium are the spins alone, without the orbital moment, which opposes the spin and is usually as large or larger. The real moments on plutonium, and their order, may be quite different, or they may vanish. With five 5f electrons plutonium's real moment is about 1 μB at most, and with six it is zero, so a larger spin here doesn't mean a larger real moment.", "With spin–orbit coupling a gap in r²SCAN+U is usually too narrow, so it needn't be nearer the real one than the gap without."], "caution": "Some of these results are doubtful; see the notes after them.", "values": {"magnetic_order": "antiferromagnetic", "kind_of_order_is_decided_in_this_method": true, "net_moment_μB_per_formula_unit": 0.0, "site_moments_μB": {"Pu": [4.34, -4.34]}, "with_spin_orbit": {"sizes_of_spin_moments_μB": {"Pu": 4.2}}, "without_it_on_the_same_k_points": {"sizes_of_spin_moments_μB": {"Pu": 4.34}}, "list_of_orders": [{"order": "spins opposed in all of the Pu–Pu pairs at 3.97 Å and none at 5.27 Å", "energy_meV_per_magnetic_atom": -0.8}, {"order": "the ground state's order (spins opposed in all of the Pu–Pu pairs at 3.97 Å and all at 5.27 Å)", "energy_meV_per_magnetic_atom": -0.7}, {"order": "spins opposed in all of the Pu–Pu pairs at 3.97 Å and half at 5.27 Å", "energy_meV_per_magnetic_atom": -0.7}, {"order": "spins opposed in half of the Pu–Pu pairs at 3.97 Å and none at 5.27 Å", "energy_meV_per_magnetic_atom": -0.3}, {"order": "parallel spins", "energy_meV_per_magnetic_atom": 0}]}, "structure": {"cell": {"a": 9.212, "b": 6.609, "c": 7.807, "beta": 115.43}, "sites": [["Mg", "4a", 0, 0, 0], ["Pu", "4e", 0, 0.4466, 0.25], ["F", "4e", 0, 0.0813, 0.25], ["F", "8f", 0.0143, 0.3003, 0.9725], ["F", "8f", 0.2324, 0.0265, 0.6217]], "relaxed_in": "r²SCAN+U (U = 1 eV on Pu)", "starting_structure": "a calculated one from the Alexandria database"}, "ground_state": {"method": "r²SCAN+U", "program": "dft", "energy_above_hull_meV_per_atom": 95}, "notes_on_the_results": {"notes": ["By their coarse meshes of k-points, the list's energies can be several meV off.", "The lowest orders that were compared lie within 1 meV per magnetic atom of each other, so in this method the crystal would order only below about 10 K, if at all, unless other pairs of spins couple more strongly.", "Spins are opposed in all of the Pu–Pu pairs at 3.97 Å and in all at 5.27 Å. The spins form alternating (001) layers, 3.5 Å apart.", "This is the lowest state found from ten collinear starts. The list's distances and energies, per Pu, are from rougher runs with fewer k-points, on the structure relaxed from parallel spins. With the full k-points, and relaxed only where that promised a gain, this state lies 0.7 meV per Pu below parallel spins. Relaxing this order promised next to no gain, so its structure is the one to which the parallel start relaxed. The order that is lowest in the list has no final run to set against this one, so the pattern of the opposed spins is in doubt. The list leaves out further states, from −0.3 up.", "The electrons with a U may settle in several states, and this is the lowest that a search found in this cell."]}}